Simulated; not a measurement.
{"formula": "Yb2Sn", "space_group": "P6_3/mmc", "property": "surface energy and work function", "of": {"face": "(0 0 0 1)", "terminations": ["Yb, with YbSn at 1.71 Å beneath it as cut", "YbSn, with Yb at 1.71 Å beneath it as cut"]}, "method": {"name": "r²SCAN on a slab", "program": "dft", "known_error": "In our r²SCAN tests, work functions were 0.2 eV too low on average and up to 0.7 (37 faces of 16 crystals), and five elements' mean surface energies within 21% of measurement; compounds' are untested."}, "notes": ["The surface stress is rough: in our test on one face of a metal, it went from 0.8 to 1.9 N/m with the mesh and the thickness.", "The cut breaks 20.4 Yb–Sn (3.42 to 3.52 Å) and 16.3 Yb–Yb (3.42 to 3.52 Å) bonds per nm², for the two new faces together.", "The slab's two sides differ, so its energy and stress are their means, and any pair of numbers is in the order of the terminations.", "The slab is bare and stoichiometric. A learned potential (PET-OMat) chose its cut and starting positions, from which r²SCAN relaxed it, with its middle held. A reconstruction may have been missed, and no other thickness was tried.", "The values leave out spin–orbit coupling.", "The remaining notes are on the crystal's structure and ground state.", "r²SCAN binds trivalent Yb too weakly, by about 0.6 eV for each Yb atom beyond its usual error, and divalent YbCl₂ by 0.4, in our tests against measurement. It also puts Yb's filled 4f levels too high, which narrows the gap of a compound of divalent Yb or closes it."], "caution": "The crystal's structure or ground state is in some doubt; see the notes after the results.", "structure": {"cell": {"a": 5.323, "c": 6.847}, "sites": [["Yb", "2a", 0, 0, 0], ["Yb", "2c", "1/3", "2/3", 0.25], ["Sn", "2d", "1/3", "2/3", 0.75]], "relaxed_in": "r²SCAN", "starting_structure": "a measured one from the Crystallography Open Database", "slab": {"atoms": 12, "thickness_A": 13.7, "surface_cell": {"a": 5.32, "b": 5.32, "gamma": 120.0}}}, "values": {"mean_surface_energy_J_per_m2": 0.91, "work_function_eV": [2.25, 3.39], "mean_tensile_surface_stress_averaged_over_directions_N_per_m": 0.7, "outer_atoms_move_out_from_slab_middle_A": [{"Yb": 0.06}, {"Yb": 0.17, "Sn": -0.23}]}, "ground_state": {"method": "r²SCAN", "program": "dft", "energy_above_hull_meV_per_atom": 0, "magnetic_order": "none"}, "notes_on_the_results": {"notes": ["Another cut of this face gives 0.88 J/m².", "The remaining notes are on the crystal's structure and ground state.", "One compound that might be among its lowest competing phases, Yb₅Sn₃ (from the Materials Project, space group P6_3/mcm, with 16 atoms in its primitive cell), went uncalculated, so the energy above the hull may be too low.", "Learned potentials relaxed some other structures of this formula and put them higher, and DFT didn't calculate them, so one may still be lower.", "Spin–orbit coupling takes the ground state's density of states at the Fermi level from 0.73 to 7.49 per eV per atom. So large a change may come from a sharp peak, and is then unreliable."]}, "run_times": {"this_property": ["The learned potential PET-OMat, first guess at the structure, which DFT may not use (6 atoms): 16 s on 4 vCPUs (AMD EPYC).", "The learned potential PET-OMat, screening and relaxations of candidate slabs, 3 runs (at most 112 atoms): from 18 s (1 face) to 2.0 min (13 faces) on 16 vCPUs, summing to 3.0 min.", "r²SCAN relaxation in a fixed cell, 5 runs (cell with vacuum): from 9 s (12 atoms, 49 k-points, 5 steps) to 86 s (36 atoms, 24 k-points, 4 steps) on 16 vCPUs, summing to 3.3 min.", "r²SCAN single point, 6 runs: from 14 s (18 atoms, 88 k-points, cell with vacuum) to 54 s (36 atoms, 48 k-points, cell with vacuum) on 16 vCPUs, summing to 2.7 min.", "r²SCAN single point, 4 runs: from 23 s (6 atoms, 1,210 k-points) to 87 s (6 atoms, 1,200 k-points) on 4 vCPUs (Intel Xeon), summing to 4.2 min.", "Together these used 2.7 vCPU-hours.", "These runs were for 5 cuts of its faces together."]}}